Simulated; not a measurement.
{"step": "Ni(C2H4)Cl* → NiCl* + C2H4*", "face": "NiAl(110)", "about": "Part of a network of reactions for the thermal atomic layer deposition of NiAl on itself. The slab was cut from the crystal at rev-vdW-DF2's lattice (a = 2.881 Å), and is 6.2 Å thick, with its lowest 50% of atoms held and Al and Ni outermost. In rev-vdW-DF2 it had the lowest surface energy of 8 endings of 5 low-index faces that aren't polar, each in its smallest cell, at chemical potentials midway between those of the film's equilibria with its two neighbouring solids. In rev-vdW-DF2's tests of this slab with Cl, CO and an adatom, a finer k-mesh than the energies' moved an energy of adsorption by up to 0.02 eV (1.2%), a wider cell (where the site was the same) by 0.01 eV (1.1%), and more held layers by 0.04 eV (2.9%), where the percentages are of those energies' mean size.", "method": "Plane-wave PAW DFT in our DFT code. rev-vdW-DF2 made the structures and vibrations, from starts that learned potentials proposed, and r²SCAN+rVV10, optB88-vdW and RPBE are single points on those structures. optB88-vdW is close kin to rev-vdW-DF2, so their agreement shows little, and RPBE has no dispersion, so it binds large fragments too weakly. A star marks what is adsorbed. Each fragment is alone in its cell on a clean face, where a film that grows is crowded and rough. Energies are electronic, with no zero-point energy unless they say so. The slab is Al32Ni32, with its lowest 32 atoms held, in a cell of 0.94 nm² by 22.5 Å, with a dipole correction. Its k-mesh is 2×2 shifted for structures and 3×3 for energies, which are extrapolated from a Gaussian smearing of 0.2 eV. Each energy had a search for lower electronic states. rev-vdW-DF2's also tested for a magnet, and the other methods have spin only where it found one. Wavenumbers are with the slab held still, so by the reduced mass the stretch of a bond to one of its atoms is too low, by up to about half where that atom is much the lighter. Reactants and products are each at their lowest found, and apart, from runs that aren't among those timed here. Atoms count as bonded within 1.22 times the sum of their covalent radii plus 0.1 Å, and hollows of different stacking aren't told apart.", "search": "The learned potential PET-MAD began 32 scans, and refined the lowest, which it also tried at 24 other places. Another learned potential climbed from 32 copies of the lowest tops. DFT tried 3 of the lowest paths, and a lower one may exist. Moves between sites and conformers are taken to be faster than the step. One calculator jumped between all these structures, which is the likely cause of any warning on its trajectory's energy.", "known_errors": ["Against 15 barriers of small molecules on Ru, Rh, Ir and NiAl, derived from measurements (three are those of functionals that match molecular beams, one of them RPBE), the mean absolute error was 0.41 eV (46% of the mean size) in rev-vdW-DF2, 0.50 (55%) in r²SCAN+rVV10, 0.35 (39%) in optB88-vdW and 0.16 (18%) in RPBE. On average rev-vdW-DF2 put the 7 from the gas 0.56 eV (77%) too low, the 5 splittings on the surface 0.29 eV (31%) too low and the 3 recombinations 0.28 eV (22%) too high. In rev-vdW-DF2, 29 differences between them of over 0.2 eV (0.87 on average) were 58% off, and 86% had the right sign. So rev-vdW-DF2 missed our pass mark (0.2 eV and 25%, with differences under 50% off and 85% right in sign). RPBE met it. Trends between faces are barely tested. No measured case had a halogen, a precursor or a large ligand, or was on Mo or a silicide.", "In all 26 whole reactions that were checked against tabulated enthalpies (of metal halides, carbonyls and RuO₄), all four methods put the way from the gaseous precursor to the film too far uphill, by a mean 1.6 to 1.9 eV a molecule (47% to 57% of the mean size). Their spread doesn't show this error, and how it's shared among the steps is unknown.", "A random 162 steps were searched again on PET-MAD alone, about three times as hard and from another seed. In rev-vdW-DF2 its top was over 0.1 eV lower (about 14% of a typical barrier) in 24, and that much higher in 11. Only 10 of the lower ones were converged saddles that lead to the products, and those were at most 0.5 eV lower.", "As a test of the program alone, VASP made r²SCAN+rVV10 single points on the same structures for 1099 steps of smaller fragments without spin. Its barriers differed from our DFT code's by a mean 0.004 eV (0.6% of their mean size), and by at most 0.03."], "outcome": "On the lowest proposed path DFT couldn't converge this step's saddle, so the barrier is only an estimate, which may be too high or too low. The top is no stationary point: DFT relaxed it with its reacting coordinates held where PET-MAD's path was highest, and with springs on any other bond within the adsorbate that was about to part. ", "reaction_energy_eV": {"rev-vdW-DF2": 0.71, "r²SCAN+rVV10": 0.73, "optB88-vdW": 0.74, "RPBE": 0.82, "range": "0.11 eV, 15% of their mean size (0.03 eV without RPBE)", "signs": "agree"}, "in_rev-vdW-DF2": {"apart": {"Ni(C2H4)Cl*": "Ni to 2 Al and 2 Ni; Cl to 1 Al", "NiCl*": "Ni to 2 Al and 2 Ni; Cl to 1 Al", "C2H4*": "C to 1 Ni (×2)"}, "at_the_top": {"bonds_to_the_slab_Å": {"Ni1–Ni(s)": [2.34, 2.36], "Ni1–Al(s)": [2.41, 2.48], "Cl8–Al(s)": [2.41]}, "own_bonds_Å": {"C2–H3": 1.09, "C2–H4": 1.09, "C2–C5": 1.34, "C5–H6": 1.09, "C5–H7": 1.09, "Ni1–Cl8": 2.21}, "bader_charge_e": -1.07, "bader_charges_e": {"Ni1": -0.38, "C2": -0.07, "H3": 0.03, "H4": 0.04, "C5": -0.07, "H6": 0.04, "H7": 0.03, "Cl8": -0.69}, "work_function_eV": {"clean": 4.89, "with_it": 4.82}, "d_band_centre_of_the_bonded_atoms_when_clean_eV": -1.53, "largest_move_of_a_slab_atom_Å": 0.22, "wavenumbers_cm-1": "49i 20i 40 58 77 106 126 140 142 172 180 290 810 909 931 1011 1202 1321 1419 1596 3026 3042 3105 3133", "structure_Å": "Ni1 0.00 0.00 1.50; C2 -3.31 -0.99 3.18; H3 -3.43 -2.08 3.15; H4 -4.22 -0.40 3.07; C5 -2.11 -0.43 3.38; H6 -1.22 -1.03 3.54; H7 -2.00 0.66 3.46; Cl8 1.62 -1.04 2.59; Al(s) -1.54 1.15 0.05; Al(s) 1.75 -1.18 0.19; Ni(s) -0.85 -1.38 -0.19; Ni(s) 1.05 1.31 -0.16"}}, "run_times": ["a search for a fragment's poses with the learned potential PET-MAD (72 atoms): 332 s on 16 vCPUs (Intel Xeon).", "a search for a step's saddles with the learned potential PET-MAD (72 atoms): 1,128 s on 16 vCPUs (Intel Xeon).", "rev-vdW-DF2 search for a saddle and its ends in our DFT code, with the learned potential PET-MAD choosing the steps, 2 runs (72 atoms): 266 to 1,491 s each on 16 vCPUs (AMD EPYC).", "rev-vdW-DF2 relaxation of a slab in our DFT code (64 atoms): 23 s on 16 vCPUs (AMD EPYC).", "rev-vdW-DF2 single point on a slab in our DFT code, with a search for lower electronic states, 3 runs (64 to 72 atoms): 11 to 176 s each on 16 vCPUs (AMD EPYC).", "r²SCAN+rVV10 single point on a slab in our DFT code, with a search for lower electronic states, 2 runs (64 to 72 atoms): 71 to 299 s each on 16 vCPUs (AMD EPYC, Intel Xeon).", "optB88-vdW single point on a slab in our DFT code, with a search for lower electronic states, 2 runs (64 to 72 atoms): 18 to 28 s each on 16 vCPUs (AMD EPYC).", "RPBE single point on a slab in our DFT code, with a search for lower electronic states, 2 runs (64 to 72 atoms): 17 to 47 s each on 16 vCPUs (AMD EPYC, Intel Xeon).", "searches for saddles and their ends with a learned potential, and not DFT (72 atoms): 9 s on one shared H100.", "rev-vdW-DF2 force constants of an adsorbate by finite differences in our DFT code, 2 runs (72 atoms): 259 to 887 s each on 16 vCPUs (AMD EPYC, Intel Xeon)."]}